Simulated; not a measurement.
{"formula": "BaAuZnGa2", "space_group": "I-4m2", "property": "Mössbauer parameters", "of": {"nucleus": "197Au"}, "method": {"name": "r²SCAN", "program": "dft", "known_error": "Those of linear gold(I) were 11 to 38% too small, and those of square-planar gold(III) up to 1.9 mm/s off, most of all where the measured one is near zero."}, "notes": ["Spin–orbit coupling is left out, which can move the gradients at and beside Au. In our tests it moved some heavy elements' by next to nothing, and Bi's in Bi₂Se₃ by over half.", "The line was fitted to shifts from −1.47 to +2.45 mm/s, so one outside that range may be further off."], "values": {"sites": {"Au": {"isomer_shift_mm_per_s": null, "quadrupole_splitting_mm_per_s": 0.9, "Vzz_1e21_V_per_m2": 8.46, "asymmetry": 0, "Vzz_axis": "along c"}}}, "structure": {"cell": {"a": 4.626, "c": 10.508}, "sites": [["Ba", "2a", 0, 0, 0], ["Au", "2c", 0, 0.5, 0.25], ["Zn", "2d", 0, 0.5, 0.75], ["Ga", "4e", 0, 0, 0.3722]], "relaxed_in": "r²SCAN", "starting_structure": "a calculated one from the Alexandria database"}, "ground_state": {"method": "r²SCAN", "program": "dft", "energy_above_hull_meV_per_atom": 63, "magnetic_order": "none"}, "notes_on_the_results": {"notes": ["The parameters are for atoms at rest. Velocities are for the γ ray of 77.3 keV. The splitting has the sign of eQVzz, for the ground level's tabulated quadrupole moment Q of +547 mb (Stone, IAEA, INDC(NDS)-0833, 2021).", "At Au the isomer shift comes out as +3.79 mm/s.", "By Löwdin's projections in the DFT code, Au's d orbitals hold 9.62 electrons, and dxy + dx²−y² − (dxz + dyz)/2 − dz² is 0.00, with z along the axis of Vzz. These counts move charge from anions to cations, so they compare only between sites with like neighbours, and to about 0.03 electron. A positive imbalance makes Vzz more positive, but uneven p orbitals, which aren't counted, often outweigh it.", "The isomer shift is against a source in Pt, from the density at the nucleus by a straight line that is fitted to the measured shifts of 12 sites. It misses those by nearly a fifth of their range, so the shift isn't given as a value."]}, "run_times": {"this_property": ["r²SCAN single point with electric field gradients (5 atoms, 3,888 k-points): 78 s on 4 vCPUs (Intel Xeon).", "r²SCAN single point with electric field gradients on a coarser k-mesh as a check (5 atoms, 1,600 k-points): 38 s on 4 vCPUs (Intel Xeon).", "r²SCAN single point (5 atoms, 864 k-points): 24 s on 4 vCPUs (AMD EPYC).", "Together these used 9.3 vCPU-minutes."]}}